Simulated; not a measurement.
{"formula": "MnV3O8", "space_group": "C2", "property": "electric field gradients and quadrupole couplings", "method": {"name": "r²SCAN+U (U = 1.7 eV on Mn and 1 eV on V)", "program": "dft", "known_error": "In our tests on 74 crystals, none a known magnet or with a U, 83 quadrupole couplings lay typically 10% from the measured ones, but small ones can be far off, and in four salts with nearly degenerate d orbitals Fe's Mössbauer splittings were mostly 1.6 to 3 times too large."}, "notes": ["The gradients are for atoms at rest. Vzz is the tensor's principal value of largest size. A coupling is the size of eQVzz/h, for the isotope's tabulated quadrupole moment Q (Stone, IAEA, INDC(NDS)-0833, 2021). A site's number counts its element's sites in the structure's order.", "The gradients are those of the magnetic state, whose order, uneven filling of the orbitals or slight distortion can give a site a gradient or an asymmetry that the structure's symmetry forbids. Where it makes a site's atoms differ, the largest is given. An NQR line leaves out the hyperfine field of that order, which would split it.", "The remaining notes are on the crystal's structure and ground state.", "In our tests on oxides, the gap in r²SCAN with a U missed measured ones by 0.5 eV on average, and was about as often too wide as too narrow.", "r²SCAN+U can choose the wrong magnetic order, or give one to a crystal that really has none."], "caution": "Some of these results are doubtful; see the notes after them.", "values": {"sites": {"Mn": {"Vzz_1e21_V_per_m2": -0.78, "asymmetry": 0.12, "isotope": "55Mn", "quadrupole_coupling_size_MHz": 6.24, "highest_NQR_line_MHz": 1.87}, "V1": {"Vzz_1e21_V_per_m2": -5.76, "asymmetry": 0.44, "Vzz_axis": "at 57° to its shortest bond (to O)", "isotope": "51V", "quadrupole_coupling_size_MHz": 7.25, "highest_NQR_line_MHz": 1.52}, "V2": {"Vzz_1e21_V_per_m2": 2.6, "asymmetry": 0.82, "Vzz_axis": "at 88° to its shortest bond (to O)", "isotope": "51V", "quadrupole_coupling_size_MHz": 3.27, "highest_NQR_line_MHz": 0.65}, "O1": {"Vzz_1e21_V_per_m2": -2.93, "asymmetry": 0.7, "isotope": "17O", "quadrupole_coupling_size_MHz": 1.81, "highest_NQR_line_MHz": 0.504}, "O2": {"Vzz_1e21_V_per_m2": 4.37, "asymmetry": 0.11, "isotope": "17O", "quadrupole_coupling_size_MHz": 2.7, "highest_NQR_line_MHz": 0.809}, "O3": {"Vzz_1e21_V_per_m2": 4.25, "asymmetry": 0.05, "isotope": "17O", "quadrupole_coupling_size_MHz": 2.63, "highest_NQR_line_MHz": 0.79}, "O4": {"Vzz_1e21_V_per_m2": -3.16, "asymmetry": 0.81, "isotope": "17O", "quadrupole_coupling_size_MHz": 1.96, "highest_NQR_line_MHz": 0.535}}}, "structure": {"cell": {"a": 8.254, "b": 8.232, "c": 8.087, "beta": 90}, "sites": [["Mn", "2a", 0, 0, 0], ["V", "2b", 0, 0.4555, 0.5], ["V", "4c", 0.2276, 0.7291, 0.2575], ["O", "4c", 0.1017, 0.8637, 0.1757], ["O", "4c", 0.115, 0.5816, 0.3696], ["O", "4c", 0.1384, 0.3282, 0.604], ["O", "4c", 0.1661, 0.1381, 0.8895]], "relaxed_in": "r²SCAN+U (U = 1.7 eV on Mn and 1 eV on V)", "starting_structure": "a calculated one from the Materials Project"}, "ground_state": {"method": "r²SCAN+U", "program": "dft", "energy_above_hull_meV_per_atom": 90, "magnetic_order": "antiferromagnetic"}, "notes_on_the_results": {"notes": ["By Löwdin's projections, V1's d orbitals hold 3.19 electrons, and dxy + dx²−y² − (dxz + dyz)/2 − dz² is −0.47, with z along the axis of Vzz; V2's d orbitals hold 3.23 electrons, and dxy + dx²−y² − (dxz + dyz)/2 − dz² is +0.13, with z along the axis of Vzz. These counts move charge from anions to cations, so they compare only between sites with like neighbours, and to about 0.03 electron. A positive imbalance makes Vzz more positive, but uneven p orbitals, which aren't counted, often outweigh it.", "Where the asymmetry is near 1, Vzz's sign and axis say little.", "The remaining notes are on the crystal's structure and ground state.", "The crystal's relaxation began in space group P1 with 12 atoms in the primitive cell, and ended within 0.03 Å of the higher symmetry of space group C2.", "Another structure of this formula, one from the Materials Project in space group Cm, lies 43 meV per atom below the crystal.", "The electrons with a U may settle in several states, and this is the lowest that a search found in this cell."]}, "run_times": {"this_property": ["r²SCAN+U single point with electric field gradients (24 atoms, 90 k-points, spin-polarised): 2.1 min on 16 vCPUs (AMD EPYC).", "r²SCAN+U single point (24 atoms, 90 k-points, spin-polarised): 86 s on 16 vCPUs (AMD EPYC).", "Together these used 57 vCPU-minutes."]}}